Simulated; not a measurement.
{"formula": "CaCu3Se3", "space_group": "R-3", "property": "electric field gradients and quadrupole couplings", "method": {"name": "r²SCAN", "program": "dft", "known_error": "In our tests on 74 crystals, 83 quadrupole couplings of various elements lay typically 10% from the measured ones, and within 25% four times in five, though small ones can be far off."}, "notes": ["The gradients are for atoms at rest. Vzz is the tensor's principal value of largest size. A coupling is the size of eQVzz/h, for the isotope's tabulated quadrupole moment Q (Stone, IAEA, INDC(NDS)-0833, 2021)."], "caution": "Some of these results are doubtful; see the notes after them.", "values": {"sites": {"Ca": {"Vzz_1e21_V_per_m2": -0.36, "asymmetry": 0.0, "isotope": "43Ca", "quadrupole_coupling_size_MHz": 0.358, "highest_NQR_line_MHz": 0.077}, "Cu": {"Vzz_1e21_V_per_m2": 0.8, "asymmetry": 0.9, "Vzz_axis": "at 73° to its shortest bond (to Se)", "isotope": "63Cu", "quadrupole_coupling_size_MHz": 4.23, "highest_NQR_line_MHz": 2.38}, "Se": {"Vzz_1e21_V_per_m2": -2.37, "asymmetry": 0.53}}}, "structure": {"cell": {"a": 6.907, "c": 20.586}, "sites": [["Ca", "6c", 0, 0, 0.1663], ["Cu", "18f", 0.0017, 0.342, 0.6257], ["Se", "18f", 0.0011, 0.3283, 0.413]], "relaxed_in": "r²SCAN", "starting_structure": "a calculated one from the Alexandria database"}, "ground_state": {"method": "r²SCAN", "program": "dft", "energy_above_hull_meV_per_atom": 47, "magnetic_order": "none"}, "notes_on_the_results": {"notes": ["At Cu, a coarser mesh of k-points changes the gradient by 9%.", "By Löwdin's projections, Cu's d orbitals hold 9.76 electrons, and dxy + dx²−y² − (dxz + dyz)/2 − dz² is 0.00, with z along the axis of Vzz. These counts move charge from anions to cations, so they compare only between sites with like neighbours, and to about 0.03 electron. A positive imbalance makes Vzz more positive, but uneven p orbitals, which aren't counted, often outweigh it.", "At Ca and Se, a coarser mesh of k-points may change the gradient by up to a quarter, or by 0.04 × 10²¹ V/m² where it is small.", "Where the asymmetry is near 1, Vzz's sign and axis say little."]}, "run_times": {"this_property": ["r²SCAN single point with electric field gradients, 2 runs (14 atoms): 15 s (7×7×7 k-mesh) and 23 s (9×9×9 k-mesh) on 16 vCPUs (AMD EPYC).", "r²SCAN single point (14 atoms, 7×7×7 k-mesh): 27 s on 16 vCPUs (Intel Xeon).", "Together these used 17 vCPU-minutes."]}}